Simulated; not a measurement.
{"formula": "Mn3Pd2Te8", "space_group": "C2/m", "property": "magnetic ground state among collinear orders", "method": {"name": "r²SCAN+rVV10", "program": "dft", "known_error": "On metals of V to Ni other than oxides and halides in our tests, it told rightly whether a magnet has a net moment or is an antiferromagnet in 82 of 96, made strong magnets' net moments 14% too large on average, and gave moments to 13 of 22 that have no magnetic order. Its competing phases and elements may have used any of our builds. Put on one zero, their energies agreed within 0.13 meV per atom in nine of ten, but about one magnetic run in fifty ended in another state."}, "notes": ["The moments are spins alone, and a site's is that within a sphere whose radius is about 0.4 of its atom's shortest bond.", "A label such as Mn1 counts that element's sites, in the structure's order.", "The values with spin–orbit coupling rest on a further run, with no atom moved and the spins started along c. All the others leave it out.", "Plain r²SCAN's moments in the antiferromagnetic metals that we tested were about right where the measured ones are large, but 1 to 2 μB too high where those are about 2 μB or less. Plain r²SCAN also gives moments, small or large, to many metals that have no magnetic order."], "caution": "Some of these results are doubtful; see the notes after them.", "values": {"magnetic_order": "antiferromagnetic", "kind_of_order_is_decided_in_this_method": true, "net_moment_μB_per_formula_unit": 0.0, "site_moments_μB": {"Mn1": [4.09, -4.09], "Mn2": [3.67, -3.67], "Te1": [0.14, -0.14], "Te2": [0.17, -0.17], "Te3": [0.12, -0.12]}, "with_spin_orbit": {"sizes_of_spin_moments_μB": {"Mn": {"from": 3.69, "to": 4.09}, "Te": 0.13}}, "without_it_on_the_same_k_points": {"sizes_of_spin_moments_μB": {"Mn": {"from": 3.67, "to": 4.09}, "Te": 0.14}}, "list_of_orders": [{"order": "the ground state's order (spins opposed in none of the Mn1–Mn2 pairs at 3.86 Å, none of the Mn2–Mn2 pairs at 3.87 Å, none of the Mn1–Mn2 pairs at 6.73 Å and all at 6.76 Å)", "energy_meV_per_magnetic_atom": -16.7}, {"order": "parallel spins", "energy_meV_per_magnetic_atom": 0}, {"order": "spins opposed in half of the Mn1–Mn2 pairs at 3.86 Å, all of the Mn2–Mn2 pairs at 3.87 Å, half of the Mn1–Mn2 pairs at 6.73 Å and half at 6.76 Å", "energy_meV_per_magnetic_atom": 11.5}, {"order": "spins opposed in all of the Mn1–Mn2 pairs at 3.86 Å, none of the Mn2–Mn2 pairs at 3.87 Å, all of the Mn1–Mn2 pairs at 6.73 Å and all at 6.76 Å", "energy_meV_per_magnetic_atom": 13.5}]}, "structure": {"cell": {"a": 13.712, "b": 7.824, "c": 6.552, "beta": 109.07}, "sites": [["Mn", "2a", 0, 0, 0], ["Mn", "4h", 0, 0.2541, 0.5], ["Pd", "4i", 0.2526, 0, 0.4858], ["Te", "4i", 0.1225, 0, 0.7364], ["Te", "4i", 0.3817, 0, 0.2467], ["Te", "8j", 0.127, 0.249, 0.2556]], "relaxed_in": "r²SCAN+rVV10", "starting_structure": "a calculated one from the Alexandria database"}, "ground_state": {"method": "r²SCAN+rVV10", "program": "dft", "energy_above_hull_meV_per_atom": 95}, "notes_on_the_results": {"notes": ["By their coarse meshes of k-points, the list's energies can be several meV off.", "Spins are parallel out to 6.69 Å, and opposed in all of the Mn1–Mn2 pairs at 6.84 Å and in all of the Mn2–Mn2 pairs at 6.86 Å. The spins form alternating (100) layers, 6.5 Å apart.", "This is the lowest state found from 13 collinear starts. The list's distances and energies, per Mn, are from rougher runs with fewer k-points, on the structure relaxed from parallel spins. With the two compared states relaxed and with the full k-points, this state lies 16.8 meV per Mn below parallel spins. The list leaves out further states, from +22 up."]}}